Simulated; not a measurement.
{"formula": "MgZnF4", "space_group": "Pnc2", "property": "dielectric response", "method": {"name": "r²SCAN perturbation theory, at 0 K", "program": "dft", "known_error": "In our tests against measurements, in r²SCAN, electronic permittivities of main-group and closed-shell compounds were typically 4% too high (65 crystals), and static ones under 20 were 4% off (85, mostly measured at room temperature)."}, "notes": ["The indices and the reflectance, at normal incidence, hold well below the gap and above the vibrations, and the polarisability is by Clausius and Mossotti's relation. A single permittivity is a mean over directions, and the single index and the reflectance follow from the mean electronic permittivity. The principal indices are listed lowest first, and the birefringence is their spread.", "Tensors have x along a and y in the plane of a and b, and a Born tensor is that of the atom at its site's listed position, with a row for each direction of the field. An element's sites are numbered in the structure's order.", "The listed frequencies are harmonic, at Γ and transverse, with each degenerate set given once. Stability away from Γ wasn't calculated.", "The static permittivity is for a cell that keeps its shape, so it leaves out any part from a piezoelectric strain.", "The remaining notes are on the crystal's structure and ground state.", "The gap of a halide in r²SCAN is typically 25 to 35% too narrow, by our tests."], "values": {"static_permittivity": 6.62, "electronic_permittivity": 2.19, "ionic_permittivity": 4.43, "refractive_index": 1.48, "principal_refractive_indices": [1.473, 1.482, 1.484], "birefringence": 0.01, "reflectance_below_the_gap": 0.037, "electronic_polarisability_Å3_per_formula_unit": 4.48, "static_permittivity_tensor": [[6.56, 0, 0], [0, 6.84, 0], [0, 0, 6.45]], "electronic_permittivity_tensor": [[2.2, 0, 0], [0, 2.17, 0], [0, 0, 2.2]], "born_charges_e": [{"site": "Mg", "mean": 2.07, "tensor": [[2.2, 0.06, 0], [0, 2.0, 0], [0, 0, 2.02]]}, {"site": "Zn", "mean": 2.23, "tensor": [[2.19, -0.01, 0], [0.1, 2.23, 0], [0, 0, 2.29]]}, {"site": "F1", "mean": -1.06, "tensor": [[-1.17, 0.19, -0.04], [0.21, -1.04, -0.15], [-0.02, -0.16, -0.99]]}, {"site": "F2", "mean": -1.09, "tensor": [[-1.03, -0.12, -0.02], [-0.13, -1.08, 0.32], [0.01, 0.34, -1.16]]}], "infrared_active_frequencies_cm-1": [133, 136, 147, 153, 169, 170, 200, 213, 231, 249, 252, 261, 266, 305, 321, 343, 362, 373, 390, 431, 435, 439, 454, 456, 487], "permittivity_that_each_adds": [0.21, 0.19, 0.16, 0.72, 0.05, 0.02, 0.33, 0.13, 0.06, 0.35, 0.41, 0.05, 0.0, 0.13, 0.13, 0.09, 0.0, 0.48, 0.0, 0.43, 0.35, 0.08, 0.04, 0.03, 0.0], "other_optical_frequencies_cm-1": [208, 223, 275, 309, 352, 393, 426, 519], "highest_polar_longitudinal_frequency_cm-1": 580}, "measured": ["Measured on MgZnF4 (phase not stated): refractive index 1.41 (single crystal, at 589 nm, along c).", "Measured on MgZnF4 (phase not stated): refractive index 1.41 (at 589 nm, greatest principal value).", "Measured on MgZnF4 (phase not stated): refractive index 1.4 (single crystal, at 589 nm, in the basal plane)."], "structure": {"cell": {"a": 5.096, "b": 4.63, "c": 5.606}, "sites": [["Mg", "2a", 0, 0, 0], ["Zn", "2b", 0.5, 0, 0.3183], ["F", "4c", 0.1631, 0.2331, 0.2685], ["F", "4c", 0.3268, 0.7276, 0.5407]], "relaxed_in": "r²SCAN", "starting_structure": "a calculated one from the Alexandria database"}, "ground_state": {"method": "r²SCAN", "program": "dft", "energy_above_hull_meV_per_atom": 6, "magnetic_order": "none"}, "notes_on_the_results": {"notes": ["Of the 4.43 that the ions add to the mean permittivity, 0.72 comes from the vibration at 153 cm⁻¹ (kinetic energy 52% F and 45% Zn), 0.48 from that at 373 cm⁻¹ (79% F and 14% Mg) and 0.43 from that at 431 cm⁻¹ (65% F and 32% Mg). The lowest vibration that adds 0.1 or more is at 133 cm⁻¹ (70% F and 29% Zn), and adds 0.21. The polar vibrations' mean frequency, weighted by what each adds and taken over inverse squares, is 211 cm⁻¹.", "The lowest optical vibration's kinetic energy is 70% F and 29% Zn, and the highest one's 91% F."]}, "run_times": {"this_property": ["r²SCAN DFPT Γ-point phonons, permittivity and Born charges with their ground state (12 atoms, 72 k-points, further k-points of its own for the field's response): 25 s on 16 vCPUs (AMD EPYC)."]}}